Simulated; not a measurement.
{"formula": "BiInSe2", "space_group": "R3m", "property": "Seebeck coefficient against doping and temperature", "of": {"carriers": "holes"}, "method": {"name": "Boltzmann equation at a constant relaxation time, on r²SCAN's bands with spin–orbit coupling and without rVV10", "program": "The DFT code and BoltzTraP2 26.3.1", "known_error": "In our tests on 18 doped crystals with gaps under 1 eV in r²SCAN, it missed 76 measured coefficients by 24 μV/K in the median, and nine in ten by under 100."}, "notes": ["BoltzTraP2 interpolated the bands from 640 k-points that symmetry leaves distinct, and misses further points near the edges by about 2 meV.", "Each mass is that of one parabolic band with as many holes and the same conductivity or Seebeck coefficient. Those are of the holes alone, and count the undoped crystal's own among them.", "The values without an axis are for grains of all orientations side by side.", "While one sign of carrier conducts, the coefficient depends on how the relaxation time changes with energy, and not on its length. The second set of values has scattering in proportion to the density of states, which in doped crystals missed measurements by more, nearly always falling short, and sometimes had the wrong sign.", "Doping only moves the Fermi level in the static crystal's bands, which is crude at 10²¹ per cm³. Phonon drag and polarons are left out, and whether the crystal can be so doped or so heated isn't calculated.", "The remaining notes are on the crystal's structure and ground state.", "The ground state's two gaps alone don't show whether spin–orbit coupling has inverted the bands.", "Without spin–orbit coupling, the gap in r²SCAN+rVV10 of a compound of Pb, Bi or Po can be far wider than the real one, as it is in PbTe and Bi₂Te₃.", "With spin–orbit coupling a gap in r²SCAN+rVV10 is usually too narrow, unless the bands are inverted, so it needn't be nearer the real one than the gap without."], "caution": "Some of these results are doubtful; see the notes after them.", "values": {"net_doping_per_cm3": [1e+18, 1e+19, 1e+20, 1e+21], "seebeck_coefficient_microvolt_per_K": {"300 K": [350, 196, 117, 46], "600 K": [82, 288, 204, 87], "900 K": [41, 116, 248, 119]}, "seebeck_coefficient_with_scattering_by_density_of_states_microvolt_per_K": {"300 K": [272, 93, 13, 15], "600 K": [-20, 126, 59, 27], "900 K": [-37, -5, 88, 40]}, "seebeck_coefficient_by_axis_microvolt_per_K": {"a": {"300 K": [337, 181, 110, 46], "600 K": [42, 264, 197, 86], "900 K": [15, 89, 240, 117]}, "c": {"300 K": [390, 237, 128, 46], "600 K": [181, 336, 216, 88], "900 K": [96, 171, 262, 123]}}, "conductivity_over_relaxation_time_1e18_per_ohm_m_s": {"300 K": [0.19, 1.7, 13, 88], "600 K": [0.84, 1.5, 12, 83], "900 K": [3.4, 3.6, 10, 77]}, "conductivity_over_relaxation_time_by_axis_1e18_per_ohm_m_s": {"a": {"300 K": [0.22, 1.9, 12, 79], "600 K": [0.9, 1.5, 11, 75], "900 K": [3.5, 3.5, 9.6, 69]}, "c": {"300 K": [0.15, 1.4, 15, 110], "600 K": [0.72, 1.6, 13, 100], "900 K": [3.3, 3.7, 12, 93]}}, "undoped_seebeck_coefficient_microvolt_per_K": {"300 K": 5, "600 K": 28, "900 K": 32}, "undoped_seebeck_coefficient_with_scattering_by_density_of_states_microvolt_per_K": {"300 K": -16, "600 K": -50, "900 K": -40}, "undoped_seebeck_coefficient_by_axis_microvolt_per_K": {"a": {"300 K": -26, "600 K": -9, "900 K": 7}, "c": {"300 K": 122, "600 K": 127, "900 K": 86}}, "undoped_conductivity_over_relaxation_time_1e18_per_ohm_m_s": {"300 K": 0.041, "600 K": 0.83, "900 K": 3.4}, "undoped_conductivity_over_relaxation_time_by_axis_1e18_per_ohm_m_s": {"a": {"300 K": 0.049, "600 K": 0.91, "900 K": 3.5}, "c": {"300 K": 0.026, "600 K": 0.69, "900 K": 3.3}}, "undoped_carriers_of_each_sign_per_cm3": {"300 K": 1e+17, "600 K": 3e+18, "900 K": 1.6e+19}, "fermi_level_below_the_valence_band_top_eV": {"300 K": [-0.05, 0.03, 0.13, 0.32], "600 K": [-0.11, -0.05, 0.09, 0.3], "900 K": [-0.12, -0.1, 0.03, 0.28]}, "conductivity_mass_in_electron_masses": {"300 K": [0.15, 0.16, 0.22, 0.32], "600 K": [0.21, 0.22, 0.25, 0.34], "900 K": [0.27, 0.27, 0.29, 0.37]}, "seebeck_mass_in_electron_masses": {"300 K": [0.36, 0.43, 0.94, 1.6], "600 K": [0.79, 0.82, 1.1, 1.5], "900 K": [1.1, 1.1, 1.2, 1.5]}, "highest_power_factor_over_relaxation_time_1e10_W_per_m_K2_s": {"300 K": 22, "600 K": 67, "900 K": 110}, "doping_at_that_power_factor_per_cm3": {"300 K": 5e+20, "600 K": 5e+20, "900 K": 7e+20}, "seebeck_coefficient_at_that_power_factor_microvolt_per_K": {"300 K": 67, "600 K": 115, "900 K": 140}, "with_a_coefficient_of_at_least_100_microvolt_per_K": {"highest_power_factor_over_relaxation_time_1e10_W_per_m_K2_s": {"300 K": 20}, "doping_at_that_power_factor_per_cm3": {"300 K": 2e+20}, "seebeck_coefficient_at_that_power_factor_microvolt_per_K": {"300 K": 101}}, "gap_of_these_bands_eV": 0.21}, "structure": {"cell": {"a": 4.157, "c": 23.44}, "sites": [["Bi", "3a", 0, 0, 0], ["In", "3a", 0, 0, 0.1759], ["Se", "3a", 0, 0, 0.4023], ["Se", "3a", 0, 0, 0.5879]], "relaxed_in": "r²SCAN+rVV10", "starting_structure": "a calculated one from the Alexandria database"}, "ground_state": {"method": "r²SCAN+rVV10", "program": "dft", "energy_above_hull_meV_per_atom": 115, "magnetic_order": "none"}, "notes_on_the_results": {"notes": ["The undoped crystal's own electrons and holes change the coefficient by 10 μV/K or more up to 10¹⁸ per cm³ at 300 K, up to 10¹⁹ at 600 K and up to 10²⁰ at 900 K, and the second set's often at heavier doping and lower temperature too. Those values hang on the gap, and on giving electrons and holes the same relaxation time. r²SCAN usually makes a gap too narrow. HSE06 gives these bands a gap of 0.20 eV.", "The bands have a gap of 0.21 eV, against a gap of 0.54 eV without spin–orbit coupling.", "Within 0.3 eV of their top, the valence bands have maxima at a point near k = (0.01, 0.05, 0.07) (one valley, in one spin–orbit branch), at a point near k = (0, 0.18, 1.02) (6 valleys, in one spin–orbit branch, 0.06 eV lower), at a point near k = (0.41, 0.18, 0.48) (6 valleys, in one spin–orbit branch, 0.09 eV lower), at a point near k = (0, 0.18, 1.07) (6 valleys, in one spin–orbit branch, 0.12 eV lower) and further off at other points. Here k is in the reciprocal axes of the conventional cell. Valleys with a barrier of under 15 meV between them count as one. Where the coupling parts the spins, a valley that is named for a point may lie beside it.", "The undoped values hang on the gap, and the coefficient above all on the assumption that electrons and holes have the same relaxation time. At 300, 600 and 900 K the two sets disagree even in its sign, so the bands alone don't settle it.", "The highest power factor is sought among the dopings of 10¹⁷ to 10²¹ per cm³ that give the coefficient the carriers' own sign, and leave the Fermi level within 0.5 eV of the gap. At 300 K its coefficient is under 100 μV/K in size, so the carriers' own conduction of heat would leave a poor thermoelectric.", "The remaining notes are on the crystal's structure and ground state.", "Another structure of this formula, one built by analogy with a form of TlBiSe₂, in space group R-3m, lies 26 meV per atom below the crystal."]}, "run_times": {"this_property": ["r²SCAN single point, 2 runs (4 atoms): 6 s (100 k-points) and 9 s (392 k-points) on 4 vCPUs (AMD EPYC).", "r²SCAN single point with band energies, 4 runs (4 atoms, 242 k-points): from 8 s (bands at 15 k-points) to 17 s (bands at 150 k-points) on 4 vCPUs (AMD EPYC), summing to 44 s.", "r²SCAN+SOC single point with band energies (4 atoms, 196 k-points, bands at 48 k-points): 23 s on 4 vCPUs (AMD EPYC).", "r²SCAN+SOC single point with band energies, 3 runs (4 atoms, 196 k-points): from 17 s (bands at 131 k-points) to 28 s (bands at 260 k-points) on 16 vCPUs (AMD EPYC), summing to 70 s.", "BoltzTraP2, band interpolation and Boltzmann transport (4 atoms, 6 bands, 640 irreducible k-points): 37 s on 4 vCPUs (AMD EPYC).", "BoltzTraP2, band interpolation and search for valleys (4 atoms, 6 bands, 640 irreducible k-points): 33 s on 4 vCPUs (AMD EPYC).", "Together these used 29 vCPU-minutes."]}}